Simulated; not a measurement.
{"material": "amorphous Ho₀.₇Si₀.₃O₁.₄₁N₀.₁₆ on Ge", "family": "amorphous insulators on silicon, germanium and other cubic channels", "design": {"channel": "Ge", "host": "Ho", "guest": "Si", "share": 0.3, "nitrogen": 0.1}, "what": "one cell of amorphous Ho₀.₇Si₀.₃O₁.₄₁N₀.₁₆", "formula": "Ho28N6O57Si12", "method": "Quenched from the melt with the learned potential PET-MAD, which also gave the vibrations, and relaxed with its cell in r²SCAN (our DFT code). The gap with vibrations is from one snapshot, so its difference from the gap at rest is noisy. A gap is at Γ. It passes over one filled level for every 20 anions, and up to as many empty ones that are spread over fewer than ten atoms. The optical permittivity is from r²SCAN in VASP.", "check_against_measurements": {"summary": "This method failed its check, against internal photoemission from one group on 12 channels and photoemission from seven groups on silicon. Between channels, a change in the insulator's conduction edge over the channel's valence edge was 0.68 eV off (root mean square), where 0.5 was allowed and predicting no change gives 0.70. A change of insulator was 0.69 eV off for electrons, against 0.64, and 0.87 for holes, against 0.92. Without silica, both were about twice as far off as predicting no change. Against internal photoemission, the conduction edges of insulators other than silica lay 0.5 eV too low on silicon, on average, and 0.5 eV too high on germanium. Barriers for holes were 0.7 eV too high on average, and Al₂O₃'s and HfO₂'s on silicon 0.9 to 2.3 eV too high. Nine of the alloy channels weren't compared, SiGe among them. The channel's gap, which the barrier for electrons subtracts, is unchecked, as are the density, the permittivity and the bonds.", "properties": {}}, "known_limit": "Where our DFT code holds a lanthanide's 4f shell in the core, it uses pslibrary's PAW files with an added f projector. That projector was set by agreement with VASP, so a repeat in VASP isn't wholly independent.", "caveats": ["The learned potential treated Ho as Y. DFT has Ho with its 4f shell in the core, so the edges leave out any 4f levels.", "By our own rule, a cell is partly crystallised if its cations' strongest Bragg peak is over half a perfect crystal's. Glassy ones have 0.15 to 0.4 of it, and some lie between.", "The hybrid's gaps of these glasses can miss those of real films by about 2 eV either way. Silica's is 9.9 eV against a measured 8.9 (Afanas'ev and Stesmans, 2000)."], "quench_ps": 13.8, "partly_crystallised": false, "density_g_cm3": 6.929, "optical_permittivity_zz": 3.507, "gap_ev": {"r2scan": 4.017, "hse06": 4.961, "dielectric_dependent_pbe0": 6.006, "dielectric_dependent_pbe0_with_vibrations": 5.686}, "cations": {"Ho": {"anions_around": 6.607, "median_bond_angstrom": 2.317}, "Si": {"anions_around": 4.0, "median_bond_angstrom": 1.642}}, "largest_force_left_ev_angstrom": 0.061, "structure_from_learned_potential": {"lattice_angstrom": [[11.377, 0.0, 0.0], [0.0, 11.377, 0.0], [0.0, 0.0, 11.377]], "sites_fractional": [["O", 0.9312, 0.2639, 0.6381], ["O", 0.2158, 0.8805, 0.3073], ["Si", 0.6701, 0.2321, 0.8113], ["O", 0.0858, 0.2727, 0.1271], ["Ho", 0.0275, 0.1152, 0.2158], ["Si", 0.1841, 0.8663, 0.1691], ["N", 0.7869, 0.1811, 0.4757], ["Ho", 0.2245, 0.3597, 0.24], ["O", 0.1687, 0.7268, 0.1429], ["O", 0.744, 0.8834, 0.6898], ["Ho", 0.991, 0.9953, 0.9531], ["O", 0.6085, 0.2326, 0.9429], ["Si", 0.9988, 0.7446, 0.8584], ["O", 0.0018, 0.0907, 0.7818], ["O", 0.2026, 0.9616, 0.5467], ["Ho", 0.0762, 0.2921, 0.7637], ["Ho", 0.8661, 0.081, 0.6419], ["Ho", 0.8501, 0.7638, 0.5842], ["O", 0.7894, 0.6084, 0.9831], ["Ho", 0.6333, 0.3014, 0.5158], ["O", 0.784, 0.312, 0.8407], ["Si", 0.4847, 0.0613, 0.4982], ["Si", 0.0501, 0.3856, 0.0473], ["Ho", 0.7824, 0.263, 0.0637], ["O", 0.8186, 0.5522, 0.1942], ["O", 0.9155, 0.8087, 0.9614], ["O", 0.9089, 0.9638, 0.3038], ["O", 0.5684, 0.0067, 0.6004], ["N", 0.7016, 0.0863, 0.7886], ["N", 0.9874, 0.4813, 0.6761], ["Si", 0.7174, 0.5512, 0.0935], ["N", 0.9068, 0.734, 0.3863], ["O", 0.7201, 0.8978, 0.3974], ["Ho", 0.5814, 0.0426, 0.9826], ["N", 0.4047, 0.1082, 0.0313], ["O", 0.2966, 0.9106, 0.0876], ["O", 0.6458, 0.8577, 0.021], ["O", 0.4725, 0.745, 0.6005], ["O", 0.6929, 0.6695, 0.4999], ["O", 0.417, 0.295, 0.2301], ["Si", 0.3012, 0.0155, 0.979], ["Ho", 0.5607, 0.7941, 0.4234], ["Ho", 0.7312, 0.0814, 0.314], ["Ho", 0.0571, 0.8696, 0.427], ["O", 0.4145, 0.6687, 0.3648], ["O", 0.5578, 0.1315, 0.3962], ["O", 0.2693, 0.655, 0.71], ["Si", 0.641, 0.791, 0.1442], ["O", 0.3301, 0.9461, 0.8524], ["Ho", 0.3064, 0.789, 0.4924], ["Ho", 0.3973, 0.7732, 0.7954], ["O", 0.3735, 0.6685, 0.9498], ["O", 0.2249, 0.4159, 0.7078], ["O", 0.393, 0.3944, 0.8798], ["O", 0.7599, 0.4389, 0.6116], ["O", 0.6669, 0.6137, 0.781], ["O", 0.083, 0.8483, 0.8167], ["O", 0.6533, 0.4264, 0.0772], ["Ho", 0.3817, 0.3088, 0.7005], ["Ho", 0.9833, 0.6475, 0.1054], ["O", 0.8968, 0.7027, 0.7654], ["O", 0.399, 0.1622, 0.5474], ["O", 0.5345, 0.8343, 0.2246], ["Ho", 0.1573, 0.5334, 0.5738], ["O", 0.895, 0.1117, 0.0596], ["O", 0.612, 0.6487, 0.1262], ["Si", 0.9013, 0.3972, 0.5897], ["O", 0.9141, 0.3993, 0.0096], ["Ho", 0.471, 0.3421, 0.0424], ["Si", 0.8993, 0.252, 0.4044], ["O", 0.1723, 0.0663, 0.9462], ["Si", 0.6355, 0.9715, 0.7214], ["O", 0.0901, 0.492, 0.1355], ["O", 0.2323, 0.1536, 0.2901], ["O", 0.5835, 0.2768, 0.7082], ["O", 0.467, 0.4275, 0.564], ["Ho", 0.3733, 0.6817, 0.1416], ["O", 0.3617, 0.499, 0.1671], ["O", 0.4282, 0.9494, 0.431], ["Ho", 0.4357, 0.4728, 0.3641], ["O", 0.2106, 0.1846, 0.6791], ["Ho", 0.7952, 0.542, 0.3822], ["O", 0.0558, 0.6298, 0.9202], ["O", 0.6276, 0.4447, 0.3857], ["O", 0.0249, 0.1755, 0.4114], ["O", 0.7741, 0.8003, 0.1965], ["O", 0.2454, 0.4217, 0.4177], ["Ho", 0.4153, 0.1082, 0.2324], ["Ho", 0.8354, 0.4991, 0.8175], ["Ho", 0.2487, 0.5316, 0.867], ["Ho", 0.1705, 0.0012, 0.7378], ["O", 0.6355, 0.1193, 0.1514], ["Ho", 0.73, 0.7686, 0.8682], ["O", 0.9496, 0.9241, 0.5723], ["O", 0.1397, 0.7103, 0.4965], ["O", 0.0713, 0.9419, 0.131], ["O", 0.5623, 0.8934, 0.8153], ["Si", 0.8316, 0.8424, 0.3226], ["Ho", 0.5807, 0.5745, 0.6215], ["O", 0.8617, 0.2321, 0.2617], ["Ho", 0.2078, 0.1472, 0.4835], ["N", 0.9201, 0.3971, 0.4399], ["O", 0.1283, 0.3828, 0.9289]]}, "structure_after_r2scan": {"lattice_angstrom": [[11.765, 0.249, -0.346], [0.249, 10.85, 0.137], [-0.346, 0.137, 11.189]], "sites_fractional": [["O", 0.9578, 0.2806, 0.6667], ["O", 0.1525, 0.9537, 0.3068], ["Si", 0.6693, 0.2679, 0.7918], ["O", 0.0995, 0.2506, 0.1122], ["Ho", 0.0163, 0.1021, 0.2101], ["Si", 0.1806, 0.8959, 0.1773], ["N", 0.8065, 0.1763, 0.4636], ["Ho", 0.238, 0.3454, 0.2373], ["O", 0.1975, 0.7509, 0.1958], ["O", 0.771, 0.9063, 0.6854], ["Ho", 0.9994, 0.0209, 0.9314], ["O", 0.6055, 0.2218, 0.9099], ["Si", 0.9805, 0.7621, 0.8989], ["O", 0.0348, 0.0634, 0.7445], ["O", 0.2098, 0.898, 0.55], ["Ho", 0.1233, 0.2476, 0.7691], ["Ho", 0.8919, 0.063, 0.6171], ["Ho", 0.8564, 0.7335, 0.5979], ["O", 0.7673, 0.6222, 0.0132], ["Ho", 0.6485, 0.27, 0.5258], ["O", 0.7744, 0.3406, 0.8521], ["Si", 0.4936, 0.0777, 0.4878], ["Si", 0.0539, 0.3804, 0.049], ["Ho", 0.7776, 0.274, 0.0581], ["O", 0.7789, 0.4965, 0.2068], ["O", 0.8892, 0.8618, 0.9541], ["O", 0.9012, 0.9494, 0.2859], ["O", 0.5777, 0.9857, 0.5759], ["N", 0.7101, 0.1442, 0.7079], ["N", 0.9457, 0.5382, 0.6424], ["Si", 0.6864, 0.5464, 0.1006], ["N", 0.9009, 0.6962, 0.3433], ["O", 0.7275, 0.8828, 0.3924], ["Ho", 0.578, 0.041, 0.9844], ["N", 0.4135, 0.1187, 0.02], ["O", 0.2926, 0.9492, 0.1104], ["O", 0.5852, 0.8255, 0.004], ["O", 0.4973, 0.7428, 0.6386], ["O", 0.6922, 0.6672, 0.5071], ["O", 0.4182, 0.2914, 0.2], ["Si", 0.307, 0.0299, 0.9775], ["Ho", 0.5595, 0.809, 0.4491], ["Ho", 0.7387, 0.0754, 0.3042], ["Ho", 0.0667, 0.8185, 0.4186], ["O", 0.4286, 0.6834, 0.3858], ["O", 0.5703, 0.1217, 0.3788], ["O", 0.281, 0.7134, 0.7446], ["Si", 0.6128, 0.7936, 0.146], ["O", 0.3443, 0.9306, 0.8752], ["Ho", 0.3217, 0.7116, 0.5566], ["Ho", 0.4374, 0.7638, 0.8374], ["O", 0.3701, 0.6456, 0.971], ["O", 0.1962, 0.4227, 0.6903], ["O", 0.3643, 0.3911, 0.8617], ["O", 0.7609, 0.4147, 0.5896], ["O", 0.6986, 0.6184, 0.7794], ["O", 0.0871, 0.8351, 0.8594], ["O", 0.6238, 0.4308, 0.048], ["Ho", 0.3686, 0.3364, 0.6689], ["Ho", 0.9373, 0.5953, 0.1517], ["O", 0.8956, 0.7153, 0.7914], ["O", 0.4602, 0.2034, 0.5505], ["O", 0.5248, 0.8645, 0.2275], ["Ho", 0.1133, 0.4771, 0.5171], ["O", 0.8984, 0.1304, 0.037], ["O", 0.5935, 0.6438, 0.1617], ["Si", 0.9011, 0.4028, 0.5941], ["O", 0.9171, 0.4123, 0.0285], ["Ho", 0.4673, 0.3251, 0.0186], ["Si", 0.9131, 0.247, 0.3969], ["O", 0.1872, 0.0885, 0.9158], ["Si", 0.6615, 0.0014, 0.6985], ["O", 0.0898, 0.4756, 0.1563], ["O", 0.2594, 0.1536, 0.2906], ["O", 0.577, 0.3535, 0.7056], ["O", 0.4091, 0.5119, 0.5838], ["Ho", 0.3697, 0.6885, 0.165], ["O", 0.3383, 0.5137, 0.2127], ["O", 0.4012, 0.9893, 0.431], ["Ho", 0.4209, 0.4788, 0.3876], ["O", 0.2419, 0.1588, 0.6539], ["Ho", 0.7705, 0.5243, 0.3982], ["O", 0.0085, 0.6386, 0.9779], ["O", 0.6013, 0.439, 0.4226], ["O", 0.0343, 0.1606, 0.4105], ["O", 0.7461, 0.8195, 0.1755], ["O", 0.2545, 0.3825, 0.4272], ["Ho", 0.4179, 0.0961, 0.2284], ["Ho", 0.8666, 0.5139, 0.8405], ["Ho", 0.239, 0.5425, 0.8561], ["Ho", 0.1895, 0.9369, 0.7376], ["O", 0.6568, 0.1323, 0.1334], ["Ho", 0.7317, 0.7844, 0.8721], ["O", 0.9623, 0.883, 0.5552], ["O", 0.161, 0.6536, 0.475], ["O", 0.0729, 0.9491, 0.0962], ["O", 0.5998, 0.943, 0.8109], ["Si", 0.8251, 0.8274, 0.3054], ["Ho", 0.596, 0.554, 0.6317], ["O", 0.8696, 0.2314, 0.2524], ["Ho", 0.2186, 0.0871, 0.4633], ["N", 0.9336, 0.3936, 0.4421], ["O", 0.1091, 0.399, 0.9193]]}, "run_times": ["r²SCAN and HSE06 on the channel's crystal in our DFT code (8 atoms): 44 s on 16 vCPUs (Intel Xeon).", "melt, quench and vibrations of the glass with PET-MAD, 6 runs (103 atoms): 984 to 1,941 s each on 4 vCPUs (AMD EPYC, Intel Xeon).", "r²SCAN relaxation of the glass in our DFT code, 6 runs (103 atoms): 131 to 362 s each on 16 vCPUs (AMD EPYC, Intel Xeon).", "levels of the glass in our DFT code, once with HSE06 and twice with dielectric-dependent PBE0, 6 runs (103 atoms): 192 to 350 s each on 16 vCPUs (AMD EPYC, Intel Xeon).", "melt and quench of the insulator on the channel with PET-MAD, 10 runs (232 atoms): 513 to 1,157 s each on 16 vCPUs (AMD EPYC, Intel Xeon).", "r²SCAN relaxation of the stack in our DFT code, 10 runs (232 atoms): 349 to 1,801 s each on 16 vCPUs (AMD EPYC, Intel Xeon)."]}